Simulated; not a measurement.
{"formula": "Pd", "space_group": "Fm-3m", "property": "magnetocrystalline anisotropy and orbital moments", "method": {"name": "r²SCAN with spin–orbit coupling, by second variation with a local stand-in for r²SCAN's exchange–correlation kernel in the spins' response", "program": "dft", "known_error": "We haven't tested its orbital moments against measurements."}, "notes": ["Orbital moments are means over a site's atoms, within atomic spheres, in second variation, and positive where parallel to the atom's spin.", "The finest k-mesh has 2,744 points, with 23 empty bands and a smearing of 0.1 eV."], "caution": "The crystal's structure or ground state is in some doubt; see the notes after the results.", "values": {"anisotropy_constant_MJ_per_m3": null, "spin_magnetisation_T": 0.37, "orbital_moments_μB": {"spins along a": {"Pd": 0.059}}}, "structure": {"cell": {"a": 3.912}, "sites": [["Pd", "4a", 0, 0, 0]], "relaxed_in": "r²SCAN", "starting_structure": "a calculated one from the Open Quantum Materials Database"}, "ground_state": {"method": "r²SCAN", "program": "dft", "energy_above_hull_meV_per_atom": 0, "magnetic_order": "ferromagnetic"}, "notes_on_the_results": {"notes": ["Spin–orbit coupling is added to the collinear state by second variation. In r²SCAN the spin moments within atomic spheres are Pd 0.50 μB.", "The crystal and its order are cubic, so to second order in the coupling no direction is favoured. The fourth-order constant that is left isn't calculated. In a metal it is usually some hundredths of a MJ/m³, but can be much more where an atom has a large orbital moment.", "The remaining notes are on the crystal's structure and ground state.", "The crystal's relaxation began in space group R-3m with 1 atom in the primitive cell, and ended within 0.03 Å of the higher symmetry of space group Fm-3m.", "Learned potentials relaxed some other structures of this formula and put them higher, and DFT didn't calculate them, so one may still be lower.", "DFT often gives a metal weak moments that the real one lacks, so this one's may not be real."]}, "run_times": {"this_property": ["r²SCAN single point with force-theorem magnetic anisotropy (1 atom, 14×14×14 k-mesh, spin-polarised): 6 s on 4 vCPUs (Intel Xeon)."]}}